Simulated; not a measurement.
{"formula": "BaYCuTe3", "space_group": "Cmcm", "property": "barrier to an ion's migration", "of": {"ion": "Cu", "charge": 1, "mechanism": "vacancy", "path": "the easiest"}, "method": {"name": "HSE06 in a supercell, on paths from nudged elastic bands in the learned potential PET-MAD", "program": "The DFT code, with UPET 0.3.1 and ASE 3.30 for the paths", "known_error": "In our tests on 21 barriers of charged defects in insulators, nearly all of them vacancies, HSE06 missed the measured one by 0.16 eV on average and was too low in 17, where r²SCAN missed by 0.13 eV."}, "notes": ["The barrier is the least energy, above the lowest form of one isolated vacancy, at which the hops that were found join into an endless path. The energy to make the vacancy, its binding to other defects, and zero-point motion are left out.", "The supercell has 60 atoms and repeats every 11.4 Å, with the crystal's lattice held. The vacancy is made by removing Cu⁺, against a uniform background charge, so no polaron goes with it. The lattice is r²SCAN+rVV10's, and HSE06's own could give another barrier. Nothing is added to HSE06 for the dispersion forces that the ground state's method has. The potential has no notion of charge, so its own energies may be those of another charge.", "The potential's own figures and the size corrections come from structures that the learned potential PET-MAD relaxed and DFT didn't. The potential was trained on r²SCAN, and has no notion of charge.", "Each energy has its own size correction, for the strain between the defect and its periodic copies, which the potential finds in a cell of 240 atoms.", "HSE06 samples the supercell's whole zone with a mesh of 4 k-points.", "The search follows a limited number of forms and hops, and can miss a lower path.", "Fixed settings of the search for hops, unless a run says otherwise: BFGS relaxes the defect's forms to 0.015 eV/Å or for 150 steps, whichever comes first. Each hop is first relaxed halfway along, in up to 5 of the roomiest ways past the atoms in between. Only hops that may bear on a barrier, and a few more, get a band, by one of those ways. Another way gets one only if its middle lies below that band's top, so a lower way can be missed. A band starts with 5 to 9 images between its ends, and has springs of 1 eV/Å² and the improved tangent. FIRE moves it to 0.3 eV/Å or for 25 steps, and then, with its top image climbing and looser limits for the others, to 0.04 eV/Å or for 80 steps. A band that passes a resting place is split there. A top image that hasn't settled is then moved on its own, by BFGS. A hop is given up if its ends relax to other places, if over 0.12 eV/Å is left on its top image, or if an atom jumps over 2.2 Å between images. In a larger cell BFGS relaxes each form and saddle to 0.01 eV/Å or for 110 steps, with a saddle kept from moving along its unstable mode, or along its band if none is found. It counts as lost there if its fastest atom's distance to one of its 4 nearest neighbours changes by over 0.3 Å. Any band still running 120 minutes into the search is stopped, and so is any relaxation at 180 minutes.", "Fixed settings of the denser bands in PET-MAD: up to 12 hops that still have no saddle, and may decide the easiest path or the barrier that was asked for, get such bands from two starts, and keep the lower. Those have 7 to 35 images between their ends, whatever number the run has set, and springs of 5 eV/Å². FIRE moves them whole for up to 250 steps, and only then do their top images climb, by BFGS. They are given up 220 minutes into the search, and in this potential the search's other two limits on time are 180 minutes longer than usual.", "Fixed settings of DFT's correction of a hop: it takes up to 10 quasi-Newton steps, which start from the potential's force constants and move no atom over 0.2 Å. They end once the next is predicted to change the energy by under 0.02 eV, or 0.06 after the last that is allowed, and that change is added. A saddle whose first forces reach 0.15 eV/Å (rms) is also tested by a step off it, if any step is left. HSE06 takes its own such steps after the semilocal functional's, from that one's geometry and force constants wherever it has settled the cell.", "The values leave out spin–orbit coupling.", "The remaining notes are on the crystal's structure and ground state.", "r²SCAN+rVV10 puts Cu's and Ag's filled d levels too high, so such a compound's gap is typically 0.6 to 1.1 eV too narrow, and can close.", "With spin–orbit coupling a gap in r²SCAN+rVV10 is usually too narrow, so it needn't be nearer the real one than the gap without."], "values": {"barrier_eV": 1.41, "path_crosses_the_crystal": "along a", "hops_calculated_in_DFT": [{"between": "two Cu sites", "length_Å": 4.41, "direction": "along a", "saddle_above_the_lowest_form_eV": 1.41}], "neighbours_of_the_moving_ion": {"at_the_limiting_saddle": "3 Te at 2.49 to 2.76 Å and 1 Y at 2.82 Å", "nearest_other_atom_there": "Ba at 3.00 Å", "nearest_Te_there_had_they_not_moved": "2.21 to 2.91 Å", "nearest_Te_when_it_is_on_its_lattice_site": "4 at 2.64 to 2.68 Å"}, "size_correction_in_the_barrier_eV": -0.02, "by_the_learned_potential_alone": {"barrier_eV": 1.42, "energies_along_the_limiting_hop_without_size_correction_eV": [0.01, 0.16, 0.39, 0.77, 1.25, 1.44, 1.26, 0.77, 0.39, 0.16, 0.01], "limiting_hop_bows_by_Å": 0.8}}, "structure": {"cell": {"a": 4.41, "b": 14.79, "c": 11.355}, "sites": [["Ba", "4c", 0, 0.2507, 0.25], ["Y", "4a", 0, 0, 0], ["Cu", "4c", 0, 0.5334, 0.25], ["Te", "4c", 0, 0.9306, 0.25], ["Te", "8f", 0, 0.3625, 0.5613]], "relaxed_in": "r²SCAN+rVV10", "starting_structure": "a measured one from the Crystallography Open Database"}, "ground_state": {"method": "r²SCAN+rVV10", "program": "dft", "energy_above_hull_meV_per_atom": 0, "magnetic_order": "none"}, "notes_on_the_results": {"notes": ["For comparison, r²SCAN+rVV10 by the DFT code puts the limiting saddle 1.39 eV above the same form of the vacancy, with the same correction for the cell's size, where HSE06 has 1.41. r²SCAN+rVV10's forces were already small for the vacancy, which it left as the potential had relaxed it.", "On the vacancy as the potential had relaxed it, HSE06 found forces of 0.09 eV/Å (rms), and took 1 step, which moved atoms by up to 0.04 Å. On the saddle as r²SCAN+rVV10 had relaxed it, HSE06 found forces of 0.08 eV/Å (rms), and took 1 step, which moved atoms by up to 0.10 Å.", "Of 5 candidate hops, the potential has a finished band for each. With no correction for the cell's size, it has the limiting hop's top at 1.44 eV. The lowest hops that this calculation left to the potential are one of 7.26 Å, with its top at 1.99 eV by a path that bows 2.8 Å; one of 5.76 Å in the bc plane, at 2.00 eV; one of 7.72 Å along ⟨110⟩, at 2.00 eV by a path that bows 3.8 Å.", "HSE06's barrier was sought only for the easiest path. In the semilocal functional, the easiest path takes 1.39 eV, and joining hops into one network in all three directions takes 1.89 eV, by a calculation that rests partly on structures which only the potential relaxed. As the potential relaxes it, the path of the 1.89 eV hop bows 2.8 Å, so there may be other ways between its ends, which weren't followed.", "In the supercell the potential has 1.44 eV for the saddle that limits its own easiest path, and on the same structures, with no atom moved, a second potential, PET-OMat, has 1.36 eV."]}, "run_times": {"this_property": ["HSE06 single point (12 atoms, 24 k-points): 29 s on 16 vCPUs (Intel Xeon).", "HSE06 single point, 4 runs (59 atoms, 4 k-points, charged cell): 59 s to 1.8 min each on 32 vCPUs, summing to 6.5 min.", "r²SCAN+rVV10 single point (12 atoms, 24 k-points): 10 s on 4 vCPUs (Intel Xeon).", "r²SCAN+rVV10 single point, 3 runs (59 atoms, 4 k-points, charged cell): 16 to 45 s each on 16 vCPUs, summing to 80 s.", "The learned potential PET-MAD, relaxations and nudged elastic bands for a vacancy's hops, then single points of the smaller cell in PET-OMat (59 atoms, at least 5 paths, minima and saddles relaxed again with 239 atoms): 23 min on 16 vCPUs (AMD EPYC).", "The learned potential PET-MAD, finite-difference Hessian to precondition DFT's steps, 2 runs (59 atoms): 51 to 52 s each on 4 vCPUs (AMD EPYC).", "Together these used 10 vCPU-hours."]}}